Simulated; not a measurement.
{"formula": "Bi2CuSnSe5", "space_group": "Cmc2_1", "property": "Bader charges", "method": {"name": "r²SCAN+rVV10, with Bader's analysis of the density", "program": "our DFT code", "known_error": "In our tests on over 100 crystals, our DFT code's and VASP's mean charges of an element differed by 0.01 e in the median, and by about 0.3 e at most, in perchlorates, where our DFT code's match a calculation with all the electrons."}, "notes": ["Sites are numbered by element in the order of the structure's list, and are given only where an element's atoms differ by 0.05 e or more.", "A Bader charge is not an oxidation state: in a salt it's usually smaller, and in an alloy it also counts how the atoms share the space.", "Our own script averages the atoms' charges, and gives any maximum of the density on a bond between two like atoms of a non-metal or metalloid to those atoms.", "Electrons between the atoms, as in an electride, count as an atom's unless the density has a maximum there.", "The values leave out spin–orbit coupling.", "The remaining notes are on the crystal's structure and ground state.", "r²SCAN+rVV10 puts Cu's and Ag's filled d levels too high, so such a compound's gap is typically 0.6 to 1.1 eV too narrow, and can close."], "caution": "The crystal's structure or ground state is in some doubt; see the notes after the results.", "values": {"mean_charges_e": {"Bi": 1.08, "Cu": 0.43, "Sn": 1.09, "Se": -0.74}, "charges_of_unlike_sites_e": {"Se1": -0.69, "Se2": -0.79, "Se3": -0.75, "Se4": -0.73, "Se5": -0.72}, "mean_basin_volumes_Å3": {"Bi": 25.4, "Cu": 14.6, "Sn": 20.5, "Se": 29.1}}, "structure": {"cell": {"a": 4.035, "b": 17.877, "c": 12.847}, "sites": [["Bi", "4a", 0, 0.0968, 0], ["Bi", "4a", 0, 0.1426, 0.4282], ["Cu", "4a", 0, 0.496, 0.7296], ["Sn", "4a", 0, 0.1998, 0.7335], ["Se", "4a", 0, 0.0492, 0.7935], ["Se", "4a", 0, 0.2874, 0.0868], ["Se", "4a", 0, 0.2951, 0.3934], ["Se", "4a", 0, 0.3639, 0.7722], ["Se", "4a", 0, 0.492, 0.0439]], "relaxed_in": "r²SCAN+rVV10", "starting_structure": "a calculated one from the Alexandria database"}, "ground_state": {"method": "r²SCAN+rVV10", "program": "our DFT code", "energy_above_hull_meV_per_atom": 62, "magnetic_order": "none"}, "notes_on_the_results": {"notes": ["The remaining notes are on the crystal's structure and ground state.", "The crystal's relaxation moved far from the starting structure."]}, "run_times": {"this_property": ["Our DFT code, r²SCAN+rVV10 single point with Bader charges (18 atoms, 192 k-points): 59 s on 16 vCPUs (AMD EPYC)."]}}